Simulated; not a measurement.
{"formula": "Fe2Co4Ge2C", "space_group": "I4/mmm", "property": "magnetic moments under pressure", "method": {"name": "r²SCAN, from cells of slightly less and more volume with the shape and atoms relaxed, at 0 K", "program": "dft", "known_error": "In our tests of r²SCAN on three strongly magnetic metals, the net moment's fall with pressure was within 12% of the measured one in two of them, but three times too small in YFe₂, and in 29 crystals whose d ln m/d ln V was 1 or more, another meta-GGA found no magnetic order in half, and typically differed by a factor of two in the rest."}, "notes": ["The remaining notes are on the crystal's structure and ground state.", "r²SCAN puts the magnetic metals Cr, Fe and Co too low in energy beside many of their compounds, so one that has been made can seem unstable, most of all where that element is among its competing phases.", "r²SCAN can give a metal moments that are too large, or that the real one lacks, and can choose the wrong order."], "values": {"log_moment_slope_with_log_volume": 1.09, "hydrostatic_bulk_modulus_GPa": 186}, "structure": {"cell": {"a": 5.371, "c": 6.894}, "sites": [["Fe", "4e", 0, 0, 0.2822], ["Co", "8h", 0.2483, 0.2483, 0], ["Ge", "4d", 0, 0.5, 0.25], ["C", "2a", 0, 0, 0]], "relaxed_in": "r²SCAN", "starting_structure": "a calculated one from the Alexandria database"}, "ground_state": {"method": "r²SCAN", "program": "dft", "energy_above_hull_meV_per_atom": 216, "magnetic_order": "antiferromagnetic"}, "notes_on_the_results": {"notes": ["With 2% less and more volume (steps of 0.02 in ln V), and the shape and atoms relaxed, in the same magnetic order, the pressure changes by +3.88 and −3.55 GPa, which is a bulk modulus of 186 GPa. Each 1% of volume changes a by 0.38% and c by 0.23%.", "The integral of the spin density's size, which is 1.28 μB per atom, changes by −2.23% when squeezed and by +2.14% when stretched, so d ln m/d ln V is 1.09."]}, "run_times": {"this_property": ["r²SCAN relaxation in a fixed cell, 5 runs (18 atoms, 567 k-points, spin-polarised): from 12 s (1 step) to 40 s (3 steps) on 16 vCPUs, summing to 2.0 min."]}}